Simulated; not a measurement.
{"material": "VPt₃ on CdTe(110)", "family": "metallic compounds on III–V and II–VI semiconductors", "design": {"semiconductor": "CdTe", "face": "(110)", "contact": "VPt3"}, "name": "VPt₃ on CdTe(110)", "semiconductor": "CdTe", "semiconductor_face": "(110)", "contact": "VPt3", "contact_structure": "relaxed from COD 2311011", "contact_space_group": "I4/mmm", "spin": "none, so any magnetic order is left out", "terminating_element": null, "segregated_element": null, "method": "Periodic cells of alternating semiconductor and contact, each with two interfaces and its own orientation of the contact, which takes the strain. The learned potential PET-MAD chose each cell's endings and arrangement. Our DFT code then relaxed all but the semiconductor's middle in r²SCAN (PAW, 480 eV). A barrier joins r²SCAN's Fermi level to the bulk's HSE06 band edges through the electrostatic potential in that middle, with spin–orbit coupling in the valence edge. It and the interface energy are means of the cell's two interfaces. The interface energy is against the bulk semiconductor and the strained contact, whose strain energy is the learned potential's, at the chemical potentials given, which are in the middle of any range that is left free, and against the pure element for any added atoms. That with no reservoir has each cell at the potentials that favour it least, of those that the two crystals allow. A relaxation has settled once its forces are under 0.12 eV/Å and the next step promises under 0.03 eV, or once they are under 0.35 eV/Å and two steps have gained under 0.03 eV.", "check_against_measurements": {"summary": "This method failed its comparison with measurements on such contacts. Against 47 published barriers of cleanly laid contacts on III–V crystals, nearly all pure metals and two on an antimony-covered face, it was 0.30 eV off (root mean square), and 0.19 eV too low on average. The difference between two contacts on one crystal was 0.22 eV off, which is worse than the 0.17 eV of predicting none, though the difference between two semiconductors under one metal did beat that. These compounds, the ordered alloys and interface energies are unchecked. So these values are this method's, and aren't known to be a real contact's.", "properties": {}}, "notes": ["every interface is clean and at 0 K; the search lets the outer 3 to 4 Å of each crystal mix, which for a reactive metal can take up most or all of the contact, as that may be only 11 Å thick", "the search is short and can miss the lowest arrangement, and the barriers have no image lowering or band bending", "the k-mesh is shifted to leave out the zone's centre, so states at a band's very edge aren't sampled; a negative barrier means that the Fermi level lies in the band, and its size is rough", "VASP supplied the band edges' small steps from the k-mesh to the true extrema, and the spin–orbit shift", "the comparison with measurements above has no II–VI crystal; in a separate one, electron barriers on ZnS, ZnTe and CdTe were nearly 0.4 eV too low"], "caution": "Some of these results are doubtful; see the notes after them.", "electron_barrier_eV": 0.11, "hole_barrier_eV": 1.13, "hse06_band_gap_eV": 1.24, "interface_energy_J_per_m2": 0.84, "interface_energy_with_no_reservoir_J_per_m2": 1.15, "values_are": "means over the cells", "cells_without_a_result": 0, "barrier_standard_error_eV": 0.19, "barrier_standard_error_is": "from these cells' scatter", "chemical_potentials_against_the_elements_eV": {"Cd": -0.57, "Te": -0.57, "V": -0.98, "Pt": -0.33}, "cells": [{"contact_face": "(001)", "contact_strains_percent": [4.0, -2.0], "area_angstrom2": 91.3, "formula": "Cd38Pt66Te38V18", "electron_barrier_eV": 0.47, "hole_barrier_eV": 0.77, "interface_energy_J_per_m2": 0.6, "rough_electron_barriers_at_the_semiconductors_upper_and_lower_faces_from_the_field_in_its_middle_eV": [0.56, 0.38], "k_mesh": [4, 2, 1], "largest_force_eV_per_angstrom": 0.017, "relaxation_settled": true, "thickest_mixed_layer_angstrom": 0.0, "contact_atoms": 84, "contact_atoms_over_3.6_angstrom_from_the_semiconductors": 60, "structure_from_the_learned_potential": {"lattice_angstrom": [[4.639, 6.561, 0.0], [-9.278, 6.561, 0.0], [-3.351, 1.691, 43.46]], "species": ["Pt", "Pt", "Pt", "Pt", "Pt", "V", "Pt", "V", "V", "V", "V", "V", "Pt", "Pt", "Pt", "Pt", "Pt", "Pt", "Pt", "Pt", "Pt", "Pt", "Pt", "Pt", "Te", "Te", "Cd", "Cd", "Cd", "Cd", "Te", "Te", "Cd", "Te", "Cd", "Te", "Cd", "Te", "Te", "Cd", "Cd", "Te", "Te", "Te", "Cd", "Cd", "Cd", "Te", "Te", "Te", "Cd", "Cd", "Cd", "Te", "Te", "Te", "Cd", "Cd", "Cd", "Te", "Te", "Te", "Cd", "Cd", "Cd", "Te", "Te", "Te", "Cd", "Cd", "Cd", "Te", "Te", "Te", "Cd", "Cd", "Cd", "Te", "Te", "Te", "Cd", "Cd", "Cd", "Cd", "Cd", "Te", "Te", "Cd", "Te", "Cd", "Cd", "Te", "Te", "Te", "Cd", "Cd", "Cd", "Te", "Te", "Te", "Pt", "Pt", "Pt", "Pt", "Pt", "Pt", "Pt", "Pt", "Pt", "Pt", "Pt", "Pt", "V", "V", "V", "V", "V", "V", "Pt", "Pt", "Pt", "Pt", "Pt", "Pt", "Pt", "Pt", "Pt", "Pt", "Pt", "Pt", "Pt", "Pt", "Pt", "Pt", "Pt", "Pt", "V", "V", "V", "V", "V", "V", "Pt", "Pt", "Pt", "Pt", "Pt", "Pt", "Pt", "Pt", "Pt", "Pt", "Pt", "Pt", "Pt", "Pt", "Pt", "Pt", "Pt", "Pt"], "cartesian_positions_angstrom": [[-2.181, 2.685, -17.761], [-2.958, 8.208, -17.758], [-8.394, 7.158, -17.756], [-6.034, 10.29, -17.747], [-5.26, 4.862, -17.736], [-2.574, 5.449, -17.754], [0.093, 6.027, -17.721], [-0.262, 8.726, -17.748], [2.83, 6.534, -17.749], [-3.341, 10.918, -17.746], [-5.693, 7.642, -17.732], [0.542, 3.256, -17.724], [-4.898, 12.006, -15.98], [-4.134, 6.554, -15.917], [-6.838, 6.015, -15.927], [1.688, 4.892, -15.916], [-1.011, 4.358, -15.887], [-3.737, 3.825, -15.854], [1.278, 7.605, -15.854], [-1.795, 9.862, -15.848], [-1.418, 7.087, -15.82], [-0.604, 1.593, -15.812], [-4.53, 9.298, -15.805], [-7.211, 8.731, -15.803], [-2.204, 2.669, -14.064], [-2.93, 8.246, -13.993], [-5.311, 5.068, -13.902], [0.155, 5.989, -13.849], [-8.296, 6.969, -13.832], [-6.144, 10.484, -13.805], [-4.55, 11.79, -11.767], [0.406, 4.771, -11.417], [-2.447, 9.982, -11.304], [-4.622, 4.866, -11.266], [-2.094, 3.609, -11.148], [-6.984, 8.412, -9.536], [0.023, 6.582, -9.277], [-2.37, 8.132, -9.233], [2.365, 8.182, -9.209], [-9.129, 6.665, -9.168], [-4.864, 6.732, -9.047], [-4.647, 4.893, -6.922], [-4.667, 11.462, -6.971], [0.028, 4.934, -6.957], [-2.342, 9.852, -6.934], [-6.98, 9.736, -7.052], [-2.279, 3.311, -6.916], [-2.32, 8.201, -4.639], [-6.959, 8.201, -4.639], [-2.32, 1.64, -4.639], [-4.639, 6.561, -4.639], [-9.278, 6.561, -4.639], [0.0, 6.561, -4.639], [-4.639, 4.92, -2.32], [-4.639, 11.481, -2.32], [0.0, 4.92, -2.32], [-2.32, 9.841, -2.32], [-6.959, 9.841, -2.32], [-2.32, 3.28, -2.32], [-2.32, 8.201, 0.0], [-6.959, 8.201, 0.0], [-2.32, 1.64, 0.0], [-4.639, 6.561, 0.0], [-9.278, 6.561, 0.0], [0.0, 6.561, 0.0], [-4.639, 4.92, 2.32], [-4.639, 11.481, 2.32], [0.0, 4.92, 2.32], [-2.32, 9.841, 2.32], [-6.959, 9.841, 2.32], [-2.32, 3.28, 2.32], [-2.32, 8.201, 4.639], [-6.959, 8.201, 4.639], [-2.32, 1.64, 4.639], [-4.639, 6.561, 4.639], [-9.278, 6.561, 4.639], [0.0, 6.561, 4.639], [-4.658, 4.91, 6.955], [-4.646, 11.53, 6.995], [0.006, 4.915, 6.948], [-2.361, 9.876, 6.904], [-6.945, 9.786, 7.019], [-2.308, 3.294, 6.939], [-4.883, 6.766, 9.073], [-9.082, 6.757, 9.224], [2.305, 8.133, 9.201], [-2.363, 8.113, 9.175], [-0.009, 6.507, 9.317], [-6.947, 8.514, 9.515], [-2.49, 10.273, 10.876], [-2.288, 3.518, 11.18], [-4.675, 4.959, 11.447], [0.201, 4.67, 11.441], [-4.669, 11.761, 11.616], [-8.536, 6.483, 13.951], [-0.133, 5.583, 13.978], [-5.588, 4.542, 14.035], [-3.129, 7.696, 14.178], [-2.444, 2.223, 14.191], [-6.422, 9.878, 14.202], [-0.883, 1.107, 15.972], [-4.766, 8.785, 15.982], [-7.505, 8.206, 15.993], [-2.034, 9.364, 15.998], [-3.992, 3.333, 16.003], [-1.659, 6.59, 16.021], [1.025, 7.135, 16.029], [-1.276, 3.874, 16.037], [1.395, 4.422, 16.042], [-5.155, 11.526, 16.064], [-4.38, 6.047, 16.066], [-7.093, 5.511, 16.075], [-5.944, 7.132, 17.906], [-3.598, 10.43, 17.907], [0.254, 2.764, 17.915], [-0.518, 8.236, 17.915], [2.572, 6.051, 17.919], [-2.831, 4.952, 17.919], [-0.136, 5.51, 17.892], [-5.51, 4.378, 17.897], [-8.673, 6.627, 17.901], [-3.234, 7.734, 17.911], [-6.295, 9.822, 17.911], [-2.439, 2.21, 17.926], [-4.386, 6.044, 19.823], [-1.283, 3.867, 19.83], [-7.478, 8.226, 19.835], [-2.056, 9.335, 19.833], [1.023, 7.131, 19.831], [-5.156, 11.51, 19.825], [-4.766, 8.776, 19.921], [-1.683, 6.6, 19.886], [1.422, 4.401, 19.878], [-7.09, 5.502, 19.873], [-3.986, 3.308, 19.91], [-0.908, 1.126, 19.916], [-8.631, 6.591, 21.814], [-5.54, 4.407, 21.806], [-2.45, 2.218, 21.818], [-6.313, 9.871, 21.81], [-3.224, 7.686, 21.82], [-0.129, 5.5, 21.812], [-5.931, 7.133, 21.815], [-2.834, 4.972, 21.809], [0.261, 2.764, 21.811], [-3.604, 10.429, 21.808], [-0.525, 8.222, 21.814], [2.576, 6.048, 21.811], [-7.077, 5.491, 23.723], [-4.002, 3.313, 23.7], [-0.903, 1.124, 23.75], [-4.775, 8.782, 23.721], [-1.672, 6.589, 23.761], [1.423, 4.402, 23.704], [-7.481, 8.226, 23.805], [-4.373, 6.049, 23.807], [-1.29, 3.857, 23.771], [-5.15, 11.517, 23.787], [-2.07, 9.314, 23.793], [1.03, 7.136, 23.796]]}, "structure_relaxed_in_r2scan": {"lattice_angstrom": [[4.639, 6.561, 0.0], [-9.278, 6.561, 0.0], [-3.372, 1.69, 43.468]], "species": ["Pt", "Pt", "Pt", "Pt", "Pt", "V", "Pt", "V", "V", "V", "V", "V", "Pt", "Pt", "Pt", "Pt", "Pt", "Pt", "Pt", "Pt", "Pt", "Pt", "Pt", "Pt", "Te", "Te", "Cd", "Cd", "Cd", "Cd", "Te", "Te", "Cd", "Te", "Cd", "Te", "Cd", "Te", "Te", "Cd", "Cd", "Te", "Te", "Te", "Cd", "Cd", "Cd", "Te", "Te", "Te", "Cd", "Cd", "Cd", "Te", "Te", "Te", "Cd", "Cd", "Cd", "Te", "Te", "Te", "Cd", "Cd", "Cd", "Te", "Te", "Te", "Cd", "Cd", "Cd", "Te", "Te", "Te", "Cd", "Cd", "Cd", "Te", "Te", "Te", "Cd", "Cd", "Cd", "Cd", "Cd", "Te", "Te", "Cd", "Te", "Cd", "Cd", "Te", "Te", "Te", "Cd", "Cd", "Cd", "Te", "Te", "Te", "Pt", "Pt", "Pt", "Pt", "Pt", "Pt", "Pt", "Pt", "Pt", "Pt", "Pt", "Pt", "V", "V", "V", "V", "V", "V", "Pt", "Pt", "Pt", "Pt", "Pt", "Pt", "Pt", "Pt", "Pt", "Pt", "Pt", "Pt", "Pt", "Pt", "Pt", "Pt", "Pt", "Pt", "V", "V", "V", "V", "V", "V", "Pt", "Pt", "Pt", "Pt", "Pt", "Pt", "Pt", "Pt", "Pt", "Pt", "Pt", "Pt", "Pt", "Pt", "Pt", "Pt", "Pt", "Pt"], "cartesian_positions_angstrom": [[-2.157, 2.669, -17.797], [-2.934, 8.213, -17.798], [-8.376, 7.178, -17.777], [-6.02, 10.267, -17.776], [-5.236, 4.864, -17.762], [-2.557, 5.447, -17.785], [0.108, 6.032, -17.749], [-0.24, 8.727, -17.784], [2.844, 6.535, -17.772], [-3.32, 10.916, -17.769], [-5.687, 7.638, -17.761], [0.571, 3.258, -17.75], [-4.88, 12.006, -16.002], [-4.111, 6.559, -15.939], [-6.823, 6.003, -15.954], [1.706, 4.898, -15.944], [-0.998, 4.345, -15.921], [-3.717, 3.817, -15.886], [1.3, 7.615, -15.878], [-1.777, 9.843, -15.879], [-1.401, 7.086, -15.855], [-0.597, 1.596, -15.83], [-4.501, 9.293, -15.843], [-7.193, 8.726, -15.822], [-2.18, 2.688, -14.101], [-2.933, 8.222, -14.06], [-5.305, 5.047, -13.941], [0.172, 5.957, -13.895], [-8.285, 6.95, -13.871], [-6.099, 10.47, -13.868], [-4.594, 11.809, -11.768], [0.343, 4.82, -11.413], [-2.504, 10.07, -11.148], [-4.66, 4.854, -11.291], [-2.126, 3.62, -11.127], [-7.002, 8.413, -9.528], [-0.003, 6.584, -9.266], [-2.405, 8.116, -9.196], [2.341, 8.181, -9.194], [-9.153, 6.669, -9.168], [-4.898, 6.718, -9.054], [-4.656, 4.895, -6.924], [-4.675, 11.466, -6.968], [0.021, 4.935, -6.946], [-2.354, 9.854, -6.924], [-6.988, 9.738, -7.051], [-2.288, 3.312, -6.917], [-2.32, 8.201, -4.639], [-6.959, 8.201, -4.639], [-2.32, 1.64, -4.639], [-4.639, 6.561, -4.639], [-9.278, 6.561, -4.639], [0.0, 6.561, -4.639], [-4.639, 4.92, -2.32], [-4.639, 11.481, -2.32], [0.0, 4.92, -2.32], [-2.32, 9.841, -2.32], [-6.959, 9.841, -2.32], [-2.32, 3.28, -2.32], [-2.32, 8.201, 0.0], [-6.959, 8.201, 0.0], [-2.32, 1.64, 0.0], [-4.639, 6.561, 0.0], [-9.278, 6.561, 0.0], [0.0, 6.561, 0.0], [-4.639, 4.92, 2.32], [-4.639, 11.481, 2.32], [0.0, 4.92, 2.32], [-2.32, 9.841, 2.32], [-6.959, 9.841, 2.32], [-2.32, 3.28, 2.32], [-2.32, 8.201, 4.639], [-6.959, 8.201, 4.639], [-2.32, 1.64, 4.639], [-4.639, 6.561, 4.639], [-9.278, 6.561, 4.639], [0.0, 6.561, 4.639], [-4.657, 4.91, 6.95], [-4.64, 11.536, 6.987], [0.007, 4.922, 6.949], [-2.363, 9.867, 6.914], [-6.941, 9.796, 7.017], [-2.306, 3.296, 6.937], [-4.884, 6.768, 9.058], [-9.062, 6.764, 9.22], [2.311, 8.127, 9.184], [-2.368, 8.118, 9.19], [-0.013, 6.508, 9.323], [-6.931, 8.528, 9.507], [-2.512, 10.281, 10.888], [-2.304, 3.547, 11.128], [-4.699, 4.959, 11.457], [0.185, 4.687, 11.46], [-4.679, 11.791, 11.608], [-8.553, 6.483, 13.976], [-0.144, 5.552, 14.018], [-5.565, 4.526, 14.059], [-3.148, 7.664, 14.217], [-2.442, 2.219, 14.21], [-6.406, 9.877, 14.238], [-0.89, 1.106, 15.98], [-4.765, 8.778, 15.982], [-7.497, 8.208, 16.013], [-2.041, 9.342, 16.01], [-3.988, 3.318, 16.014], [-1.662, 6.585, 16.04], [1.032, 7.137, 16.042], [-1.283, 3.854, 16.054], [1.399, 4.41, 16.058], [-5.16, 11.511, 16.072], [-4.374, 6.048, 16.084], [-7.093, 5.501, 16.075], [-5.953, 7.116, 17.933], [-3.587, 10.434, 17.928], [0.262, 2.761, 17.938], [-0.515, 8.232, 17.936], [2.569, 6.042, 17.938], [-2.829, 4.941, 17.94], [-0.136, 5.503, 17.905], [-5.505, 4.361, 17.905], [-8.681, 6.626, 17.903], [-3.244, 7.743, 17.938], [-6.283, 9.806, 17.939], [-2.439, 2.203, 17.949], [-4.389, 6.04, 19.814], [-1.281, 3.864, 19.835], [-7.48, 8.217, 19.835], [-2.051, 9.333, 19.839], [1.02, 7.126, 19.828], [-5.156, 11.508, 19.818], [-4.764, 8.77, 19.955], [-1.688, 6.598, 19.892], [1.424, 4.397, 19.89], [-7.093, 5.499, 19.871], [-3.982, 3.3, 19.932], [-0.908, 1.123, 19.932], [-8.634, 6.591, 21.813], [-5.537, 4.402, 21.804], [-2.45, 2.219, 21.816], [-6.31, 9.868, 21.811], [-3.226, 7.686, 21.816], [-0.127, 5.494, 21.815], [-5.938, 7.114, 21.81], [-2.831, 4.985, 21.803], [0.263, 2.751, 21.806], [-3.598, 10.438, 21.8], [-0.528, 8.198, 21.812], [2.575, 6.049, 21.806], [-7.069, 5.484, 23.71], [-4.005, 3.312, 23.658], [-0.907, 1.122, 23.732], [-4.782, 8.784, 23.692], [-1.669, 6.586, 23.747], [1.424, 4.399, 23.669], [-7.483, 8.222, 23.798], [-4.371, 6.048, 23.804], [-1.292, 3.854, 23.75], [-5.142, 11.52, 23.773], [-2.076, 9.31, 23.777], [1.031, 7.133, 23.809]]}}, {"contact_face": "(100)", "contact_strains_percent": [2.6, -2.0], "area_angstrom2": 91.3, "formula": "Cd33Pt62Te35V19", "electron_barrier_eV": -0.2, "hole_barrier_eV": 1.44, "interface_energy_J_per_m2": 0.94, "rough_electron_barriers_at_the_semiconductors_upper_and_lower_faces_from_the_field_in_its_middle_eV": [-0.13, -0.26], "k_mesh": [4, 2, 1], "largest_force_eV_per_angstrom": 0.068, "relaxation_settled": true, "thickest_mixed_layer_angstrom": 0.0, "contact_atoms": 81, "contact_atoms_over_3.6_angstrom_from_the_semiconductors": 48, "structure_from_the_learned_potential": {"lattice_angstrom": [[4.639, 6.561, 0.0], [-9.278, 6.561, 0.0], [2.339, -3.127, 39.673]], "species": ["Pt", "Pt", "Pt", "Pt", "Pt", "Pt", "Pt", "Pt", "Pt", "V", "V", "V", "V", "V", "Pt", "Pt", "Pt", "Pt", "Pt", "Pt", "Pt", "Pt", "Pt", "Cd", "Te", "Te", "Te", "Te", "Cd", "Cd", "Te", "Te", "Te", "Cd", "Cd", "Cd", "Te", "Te", "Te", "Cd", "Cd", "Cd", "Te", "Te", "Te", "Cd", "Cd", "Cd", "Te", "Te", "Te", "Cd", "Cd", "Cd", "Te", "Te", "Te", "Cd", "Cd", "Cd", "Te", "Te", "Te", "Cd", "Cd", "Cd", "Te", "Te", "Te", "Cd", "Cd", "Cd", "Te", "Te", "Te", "Cd", "Cd", "Cd", "Cd", "Cd", "Cd", "Te", "Te", "Te", "Cd", "Te", "Te", "Te", "Te", "Cd", "Cd", "Pt", "Pt", "Pt", "Pt", "Pt", "Pt", "Pt", "Pt", "V", "V", "V", "Pt", "Pt", "Pt", "Pt", "Pt", "Pt", "V", "Pt", "Pt", "Pt", "V", "Pt", "Pt", "Pt", "V", "V", "V", "Pt", "Pt", "Pt", "Pt", "Pt", "Pt", "Pt", "Pt", "Pt", "V", "V", "V", "Pt", "Pt", "Pt", "Pt", "Pt", "Pt", "Pt", "Pt", "Pt", "V", "V", "V", "Pt", "Pt", "Pt", "Pt", "Pt", "Pt"], "cartesian_positions_angstrom": [[-4.165, 9.859, -15.968], [-1.048, 7.665, -15.966], [-1.41, 10.468, -15.926], [2.036, 5.481, -15.94], [-3.79, 7.048, -15.921], [1.667, 8.238, -15.916], [-4.523, 12.582, -15.915], [-0.673, 4.953, -15.911], [-6.888, 9.281, -15.902], [-0.282, 2.202, -15.883], [-3.349, 4.378, -15.872], [-6.49, 6.585, -15.871], [-5.704, 10.919, -14.166], [0.498, 6.611, -14.156], [-1.76, 3.274, -14.05], [-4.925, 5.467, -14.038], [-8.081, 7.701, -14.008], [3.08, 7.038, -13.94], [-5.356, 8.326, -13.926], [0.144, 9.197, -13.917], [-3.036, 11.496, -13.908], [0.992, 3.95, -13.909], [-2.134, 6.021, -13.871], [-2.598, 8.767, -13.864], [-4.003, 6.957, -12.111], [-4.784, 12.361, -12.106], [-1.197, 10.542, -12.053], [-0.359, 5.22, -12.02], [1.782, 8.372, -11.938], [-6.929, 9.267, -11.916], [-2.226, 8.417, -9.333], [-6.984, 8.288, -9.296], [2.263, 8.163, -9.216], [-0.008, 0.087, -9.18], [-0.124, 6.606, -9.167], [-4.534, 6.883, -9.034], [-4.643, 4.969, -7.002], [-4.603, 11.471, -6.992], [-0.017, 4.891, -6.974], [-2.272, 9.82, -6.917], [-6.945, 9.883, -6.9], [-2.356, 3.329, -6.891], [-2.32, 8.201, -4.639], [-6.959, 8.201, -4.639], [-2.32, 1.64, -4.639], [-4.639, 6.561, -4.639], [-9.278, 6.561, -4.639], [0.0, 6.561, -4.639], [-4.639, 4.92, -2.32], [-4.639, 11.481, -2.32], [0.0, 4.92, -2.32], [-2.32, 9.841, -2.32], [-6.959, 9.841, -2.32], [-2.32, 3.28, -2.32], [-2.32, 8.201, 0.0], [-6.959, 8.201, 0.0], [-2.32, 1.64, 0.0], [-4.639, 6.561, 0.0], [-9.278, 6.561, 0.0], [0.0, 6.561, 0.0], [-4.639, 4.92, 2.32], [-4.639, 11.481, 2.32], [0.0, 4.92, 2.32], [-2.32, 9.841, 2.32], [-6.959, 9.841, 2.32], [-2.32, 3.28, 2.32], [-2.32, 8.201, 4.639], [-6.959, 8.201, 4.639], [-2.32, 1.64, 4.639], [-4.639, 6.561, 4.639], [-9.278, 6.561, 4.639], [0.0, 6.561, 4.639], [-4.658, 4.926, 6.988], [-4.611, 11.312, 6.838], [-0.017, 4.977, 6.99], [-2.252, 9.691, 7.069], [-7.031, 9.873, 6.938], [-2.324, 3.308, 6.916], [0.02, 7.033, 8.903], [-0.117, 0.245, 8.634], [-4.492, 6.752, 9.109], [-6.998, 8.146, 9.264], [-2.224, 1.848, 9.303], [-2.311, 8.415, 9.581], [-7.563, 8.446, 11.991], [-1.172, 4.209, 12.11], [-4.829, 5.886, 12.146], [0.583, 7.127, 12.209], [-5.284, 11.462, 12.225], [-3.281, 7.959, 13.686], [-2.513, 2.347, 13.825], [-2.926, 5.159, 13.957], [-6.04, 7.39, 13.994], [2.371, 6.089, 13.996], [0.269, 3.008, 13.995], [-8.801, 6.776, 14.047], [-3.747, 10.572, 14.133], [-5.716, 4.497, 14.14], [-0.65, 8.393, 14.143], [-0.292, 5.646, 14.233], [-6.401, 10.003, 14.253], [-7.23, 5.652, 15.943], [-1.508, 3.913, 15.941], [-7.618, 8.336, 15.969], [0.997, 7.336, 15.992], [1.252, 4.556, 16.001], [-4.519, 6.153, 16.016], [-5.318, 11.687, 16.018], [-4.197, 3.493, 16.059], [-2.172, 9.509, 16.048], [-1.778, 6.702, 16.032], [-4.908, 8.921, 16.038], [-0.965, 1.228, 16.074], [-8.763, 6.732, 17.958], [-2.578, 2.359, 17.955], [-5.68, 4.551, 17.972], [-6.418, 9.989, 17.945], [-0.287, 5.66, 17.947], [-3.368, 7.82, 17.963], [-3.757, 10.56, 17.955], [2.436, 6.176, 17.961], [-0.642, 8.357, 17.944], [-6.055, 7.288, 17.938], [0.126, 2.914, 17.917], [-2.957, 5.1, 17.944], [1.279, 4.544, 19.879], [-1.816, 6.731, 19.889], [-4.901, 8.915, 19.886], [-1.038, 1.268, 19.878], [-4.127, 3.449, 19.884], [-7.222, 5.638, 19.907], [-7.612, 8.369, 19.875], [-1.425, 3.994, 19.875], [-4.523, 6.174, 19.888], [-5.287, 11.659, 19.893], [0.9, 7.277, 19.885], [-2.192, 9.469, 19.88], [-2.584, 2.358, 21.797], [-5.684, 4.542, 21.814], [-8.76, 6.734, 21.809], [-0.26, 5.633, 21.781], [-3.335, 7.804, 21.812], [-6.471, 10.041, 21.809], [2.446, 6.192, 21.825], [-0.649, 8.366, 21.81], [-3.74, 10.553, 21.822], [0.125, 2.907, 21.807], [-2.972, 5.082, 21.83], [-6.063, 7.284, 21.822]]}, "structure_relaxed_in_r2scan": {"lattice_angstrom": [[4.639, 6.561, 0.0], [-9.278, 6.561, 0.0], [2.339, -3.126, 39.659]], "species": ["Pt", "Pt", "Pt", "Pt", "Pt", "Pt", "Pt", "Pt", "Pt", "V", "V", "V", "V", "V", "Pt", "Pt", "Pt", "Pt", "Pt", "Pt", "Pt", "Pt", "Pt", "Cd", "Te", "Te", "Te", "Te", "Cd", "Cd", "Te", "Te", "Te", "Cd", "Cd", "Cd", "Te", "Te", "Te", "Cd", "Cd", "Cd", "Te", "Te", "Te", "Cd", "Cd", "Cd", "Te", "Te", "Te", "Cd", "Cd", "Cd", "Te", "Te", "Te", "Cd", "Cd", "Cd", "Te", "Te", "Te", "Cd", "Cd", "Cd", "Te", "Te", "Te", "Cd", "Cd", "Cd", "Te", "Te", "Te", "Cd", "Cd", "Cd", "Cd", "Cd", "Cd", "Te", "Te", "Te", "Cd", "Te", "Te", "Te", "Te", "Cd", "Cd", "Pt", "Pt", "Pt", "Pt", "Pt", "Pt", "Pt", "Pt", "V", "V", "V", "Pt", "Pt", "Pt", "Pt", "Pt", "Pt", "V", "Pt", "Pt", "Pt", "V", "Pt", "Pt", "Pt", "V", "V", "V", "Pt", "Pt", "Pt", "Pt", "Pt", "Pt", "Pt", "Pt", "Pt", "V", "V", "V", "Pt", "Pt", "Pt", "Pt", "Pt", "Pt", "Pt", "Pt", "Pt", "V", "V", "V", "Pt", "Pt", "Pt", "Pt", "Pt", "Pt"], "cartesian_positions_angstrom": [[-4.153, 9.861, -15.972], [-1.048, 7.667, -15.967], [-1.399, 10.501, -15.928], [2.038, 5.48, -15.913], [-3.788, 7.024, -15.916], [1.66, 8.234, -15.922], [-4.508, 12.582, -15.904], [-0.682, 4.953, -15.898], [-6.883, 9.282, -15.886], [-0.283, 2.203, -15.866], [-3.347, 4.365, -15.834], [-6.483, 6.595, -15.828], [-5.703, 10.874, -14.17], [0.507, 6.648, -14.166], [-1.741, 3.272, -14.028], [-4.917, 5.476, -14.021], [-8.095, 7.703, -13.977], [3.105, 7.047, -13.959], [-5.364, 8.276, -13.931], [0.164, 9.249, -13.933], [-3.022, 11.512, -13.89], [0.971, 3.944, -13.917], [-2.149, 6.009, -13.86], [-2.594, 8.767, -13.893], [-3.978, 7.006, -12.098], [-4.802, 12.364, -12.123], [-1.221, 10.501, -12.069], [-0.348, 5.234, -12.032], [1.776, 8.371, -11.96], [-6.913, 9.283, -11.936], [-2.257, 8.383, -9.27], [-6.99, 8.31, -9.297], [2.251, 8.147, -9.229], [-0.001, 0.086, -9.236], [-0.135, 6.58, -9.224], [-4.571, 6.857, -9.062], [-4.644, 4.965, -6.979], [-4.609, 11.493, -6.982], [-0.02, 4.892, -6.956], [-2.281, 9.833, -6.927], [-6.946, 9.888, -6.927], [-2.358, 3.312, -6.936], [-2.32, 8.201, -4.639], [-6.959, 8.201, -4.639], [-2.32, 1.64, -4.639], [-4.639, 6.561, -4.639], [-9.278, 6.561, -4.639], [0.0, 6.561, -4.639], [-4.639, 4.92, -2.32], [-4.639, 11.481, -2.32], [0.0, 4.92, -2.32], [-2.32, 9.841, -2.32], [-6.959, 9.841, -2.32], [-2.32, 3.28, -2.32], [-2.32, 8.201, 0.0], [-6.959, 8.201, 0.0], [-2.32, 1.64, 0.0], [-4.639, 6.561, 0.0], [-9.278, 6.561, 0.0], [0.0, 6.561, 0.0], [-4.639, 4.92, 2.32], [-4.639, 11.481, 2.32], [0.0, 4.92, 2.32], [-2.32, 9.841, 2.32], [-6.959, 9.841, 2.32], [-2.32, 3.28, 2.32], [-2.32, 8.201, 4.639], [-6.959, 8.201, 4.639], [-2.32, 1.64, 4.639], [-4.639, 6.561, 4.639], [-9.278, 6.561, 4.639], [0.0, 6.561, 4.639], [-4.655, 4.935, 6.978], [-4.624, 11.325, 6.847], [-0.019, 4.99, 6.99], [-2.255, 9.7, 7.077], [-7.042, 9.862, 6.971], [-2.319, 3.314, 6.929], [-0.002, 7.014, 8.965], [-0.132, 0.228, 8.702], [-4.507, 6.759, 9.129], [-7.017, 8.139, 9.269], [-2.248, 1.849, 9.284], [-2.326, 8.43, 9.562], [-7.577, 8.44, 12.013], [-1.147, 4.247, 12.144], [-4.799, 5.931, 12.148], [0.598, 7.094, 12.212], [-5.279, 11.47, 12.222], [-3.277, 7.961, 13.684], [-2.519, 2.334, 13.848], [-2.944, 5.117, 13.961], [-6.056, 7.359, 13.99], [2.385, 6.084, 14.007], [0.241, 2.992, 14.0], [-8.802, 6.769, 14.037], [-3.764, 10.578, 14.13], [-5.713, 4.491, 14.121], [-0.643, 8.357, 14.13], [-0.292, 5.669, 14.294], [-6.396, 9.982, 14.257], [-7.222, 5.636, 15.896], [-1.498, 3.938, 15.943], [-7.616, 8.331, 15.954], [0.995, 7.314, 16.002], [1.255, 4.548, 15.999], [-4.519, 6.146, 15.988], [-5.331, 11.687, 16.026], [-4.216, 3.496, 16.051], [-2.151, 9.524, 16.034], [-1.785, 6.714, 16.043], [-4.898, 8.922, 16.033], [-0.953, 1.227, 16.085], [-8.753, 6.73, 17.944], [-2.573, 2.364, 17.944], [-5.673, 4.562, 17.97], [-6.401, 9.986, 17.956], [-0.287, 5.66, 17.946], [-3.373, 7.809, 17.972], [-3.754, 10.556, 17.945], [2.447, 6.184, 17.965], [-0.638, 8.367, 17.934], [-6.044, 7.301, 17.934], [0.131, 2.91, 17.915], [-2.956, 5.106, 17.938], [1.286, 4.54, 19.879], [-1.816, 6.732, 19.883], [-4.896, 8.917, 19.872], [-1.03, 1.271, 19.877], [-4.125, 3.455, 19.887], [-7.22, 5.64, 19.907], [-7.614, 8.359, 19.871], [-1.42, 3.993, 19.861], [-4.53, 6.168, 19.893], [-5.28, 11.661, 19.886], [0.899, 7.278, 19.865], [-2.181, 9.484, 19.875], [-2.58, 2.361, 21.747], [-5.678, 4.535, 21.82], [-8.759, 6.742, 21.808], [-0.26, 5.636, 21.77], [-3.327, 7.805, 21.798], [-6.469, 10.034, 21.799], [2.445, 6.195, 21.806], [-0.657, 8.36, 21.796], [-3.737, 10.545, 21.816], [0.139, 2.918, 21.797], [-2.969, 5.079, 21.824], [-6.06, 7.29, 21.823]]}}, {"contact_face": "(110)", "contact_strains_percent": [4.0, 2.6], "area_angstrom2": 91.3, "formula": "Cd36Pt68Te38V20", "electron_barrier_eV": 0.06, "hole_barrier_eV": 1.18, "interface_energy_J_per_m2": 0.99, "k_mesh": [4, 2, 1], "largest_force_eV_per_angstrom": 0.076, "relaxation_settled": true, "thickest_mixed_layer_angstrom": 0.0, "contact_atoms": 88, "contact_atoms_over_3.6_angstrom_from_the_semiconductors": 60, "structure_from_the_learned_potential": {"lattice_angstrom": [[4.639, 6.561, 0.0], [-9.278, 6.561, 0.0], [-2.383, -1.865, 43.083]], "species": ["Pt", "Pt", "Pt", "Pt", "Pt", "Pt", "Pt", "Pt", "V", "Pt", "V", "V", "Pt", "V", "Pt", "Pt", "Pt", "Pt", "Pt", "Pt", "Pt", "Pt", "Pt", "Pt", "Te", "Cd", "Cd", "Te", "Cd", "Te", "Cd", "Te", "Te", "Te", "Cd", "Cd", "Te", "Cd", "Cd", "Te", "Te", "Cd", "Te", "Cd", "Te", "Te", "Te", "Cd", "Cd", "Cd", "Te", "Te", "Te", "Cd", "Cd", "Cd", "Te", "Te", "Te", "Cd", "Cd", "Cd", "Te", "Te", "Te", "Cd", "Cd", "Cd", "Te", "Te", "Te", "Cd", "Cd", "Cd", "Te", "Te", "Te", "Cd", "Cd", "Cd", "Te", "Te", "Te", "Cd", "Cd", "Cd", "Cd", "Cd", "Cd", "Te", "Te", "Te", "Te", "Te", "Cd", "Cd", "Te", "Te", "Pt", "Pt", "Pt", "Pt", "Pt", "Pt", "Pt", "Pt", "Pt", "Pt", "Pt", "Pt", "V", "V", "V", "V", "Pt", "Pt", "Pt", "Pt", "Pt", "Pt", "Pt", "Pt", "V", "V", "V", "V", "Pt", "Pt", "Pt", "Pt", "Pt", "Pt", "Pt", "Pt", "Pt", "Pt", "Pt", "Pt", "V", "V", "V", "V", "Pt", "Pt", "Pt", "Pt", "Pt", "Pt", "Pt", "Pt", "Pt", "Pt", "Pt", "Pt", "V", "V", "V", "V", "Pt", "Pt", "Pt", "Pt"], "cartesian_positions_angstrom": [[-4.635, 12.398, -18.818], [0.002, 4.187, -18.761], [-2.306, 10.717, -18.752], [-6.955, 9.103, -18.753], [-2.356, 5.796, -18.739], [2.277, 7.416, -18.737], [-4.653, 7.464, -18.735], [0.033, 9.134, -18.7], [-2.251, 8.222, -17.481], [-0.024, 1.728, -17.508], [2.315, 4.955, -17.506], [-2.297, 3.32, -17.445], [-4.639, 9.963, -17.466], [-6.982, 6.603, -17.45], [-0.065, 6.639, -17.423], [-4.698, 5.054, -17.39], [-4.657, 12.406, -16.163], [-6.804, 8.854, -16.1], [0.078, 4.144, -16.067], [-4.266, 7.603, -16.043], [-2.35, 10.871, -16.03], [-2.333, 5.596, -16.031], [2.247, 7.464, -16.015], [-0.204, 9.041, -15.974], [2.459, 4.935, -14.853], [0.104, 1.629, -14.694], [-4.835, 5.309, -14.55], [-2.353, 3.259, -14.597], [-0.182, 6.575, -14.505], [-2.472, 8.713, -14.4], [-3.432, 12.016, -13.803], [-6.533, 8.005, -13.563], [0.012, 5.233, -11.787], [-4.731, 4.841, -11.693], [2.215, 3.436, -11.562], [-2.333, 9.678, -11.433], [-4.589, 11.401, -11.355], [-2.237, 3.626, -11.355], [-4.749, 6.527, -9.348], [-2.254, 1.704, -9.309], [-6.953, 8.3, -9.266], [0.087, 6.584, -9.282], [-2.341, 8.047, -9.198], [-9.201, 6.647, -9.164], [-4.664, 4.92, -7.0], [-4.624, 11.483, -6.936], [0.018, 4.938, -6.983], [-2.322, 9.825, -6.947], [-6.946, 9.87, -6.899], [-2.32, 3.311, -6.929], [-2.32, 8.201, -4.639], [-6.959, 8.201, -4.639], [-2.32, 1.64, -4.639], [-4.639, 6.561, -4.639], [-9.278, 6.561, -4.639], [0.0, 6.561, -4.639], [-4.639, 4.92, -2.32], [-4.639, 11.481, -2.32], [0.0, 4.92, -2.32], [-2.32, 9.841, -2.32], [-6.959, 9.841, -2.32], [-2.32, 3.28, -2.32], [-2.32, 8.201, 0.0], [-6.959, 8.201, 0.0], [-2.32, 1.64, 0.0], [-4.639, 6.561, 0.0], [-9.278, 6.561, 0.0], [0.0, 6.561, 0.0], [-4.639, 4.92, 2.32], [-4.639, 11.481, 2.32], [0.0, 4.92, 2.32], [-2.32, 9.841, 2.32], [-6.959, 9.841, 2.32], [-2.32, 3.28, 2.32], [-2.32, 8.201, 4.639], [-6.959, 8.201, 4.639], [-2.32, 1.64, 4.639], [-4.639, 6.561, 4.639], [-9.278, 6.561, 4.639], [0.0, 6.561, 4.639], [-4.584, 4.914, 6.96], [-4.701, 11.413, 6.928], [0.01, 4.956, 6.978], [-2.316, 9.902, 6.921], [-7.011, 9.787, 7.003], [-2.262, 3.257, 6.937], [0.062, 7.117, 8.749], [-4.56, 6.699, 9.123], [4.46, 6.499, 9.186], [-7.043, 8.026, 9.282], [-2.216, 1.837, 9.337], [-2.34, 8.444, 9.375], [-5.184, 11.475, 11.927], [-4.385, 5.889, 12.031], [-2.408, 9.648, 12.064], [-7.007, 8.079, 12.105], [-0.312, 3.532, 12.202], [0.425, 7.902, 12.316], [-4.677, 3.71, 13.551], [-6.671, 5.659, 13.528], [2.076, 3.95, 13.546], [-4.733, 9.231, 13.56], [0.05, 0.302, 13.594], [-2.741, 7.189, 13.632], [-2.113, 2.251, 13.656], [-0.202, 5.74, 13.673], [-7.019, 8.058, 14.931], [-2.36, 9.666, 14.949], [2.267, 6.392, 14.977], [-2.398, 4.742, 14.989], [-0.046, 3.195, 14.979], [-0.053, 8.056, 15.022], [-4.717, 6.409, 15.018], [-4.734, 11.334, 15.006], [-7.054, 5.57, 16.243], [-4.7, 8.834, 16.254], [-4.709, 3.955, 16.276], [2.265, 3.942, 16.263], [-0.042, 0.719, 16.273], [-2.352, 7.236, 16.304], [-2.404, 2.284, 16.319], [-0.067, 5.583, 16.325], [-2.376, 9.682, 17.59], [-2.384, 4.758, 17.579], [2.267, 6.407, 17.563], [-7.026, 8.042, 17.581], [-4.718, 6.406, 17.621], [-0.071, 8.06, 17.675], [-0.067, 3.135, 17.64], [-4.708, 11.33, 17.605], [-7.035, 5.587, 18.96], [-2.391, 7.223, 18.989], [-2.385, 2.32, 18.983], [2.265, 3.942, 18.948], [-4.714, 3.963, 18.975], [-0.068, 5.58, 18.988], [-0.069, 0.667, 18.961], [-4.698, 8.866, 18.957], [-4.702, 11.324, 20.294], [-4.703, 6.407, 20.307], [-0.067, 8.046, 20.323], [-0.061, 3.127, 20.298], [-7.025, 8.043, 20.292], [-2.391, 9.69, 20.31], [-2.394, 4.774, 20.319], [2.251, 6.409, 20.29], [-0.074, 0.649, 21.638], [-4.708, 8.855, 21.637], [-4.715, 3.951, 21.65], [-0.064, 5.595, 21.654], [-7.029, 5.591, 21.648], [-2.385, 7.231, 21.671], [-2.394, 2.31, 21.644], [2.266, 3.949, 21.607], [2.25, 6.414, 22.978], [-7.028, 8.051, 23.019], [-2.394, 9.697, 23.028], [-2.395, 4.774, 23.02], [-0.059, 3.118, 22.935], [-4.693, 11.316, 22.999], [-4.697, 6.4, 23.006], [-0.058, 8.041, 22.996]]}, "structure_relaxed_in_r2scan": {"lattice_angstrom": [[4.639, 6.561, 0.0], [-9.278, 6.561, 0.0], [-2.365, -1.872, 43.045]], "species": ["Pt", "Pt", "Pt", "Pt", "Pt", "Pt", "Pt", "Pt", "V", "Pt", "V", "V", "Pt", "V", "Pt", "Pt", "Pt", "Pt", "Pt", "Pt", "Pt", "Pt", "Pt", "Pt", "Te", "Cd", "Cd", "Te", "Cd", "Te", "Cd", "Te", "Te", "Te", "Cd", "Cd", "Te", "Cd", "Cd", "Te", "Te", "Cd", "Te", "Cd", "Te", "Te", "Te", "Cd", "Cd", "Cd", "Te", "Te", "Te", "Cd", "Cd", "Cd", "Te", "Te", "Te", "Cd", "Cd", "Cd", "Te", "Te", "Te", "Cd", "Cd", "Cd", "Te", "Te", "Te", "Cd", "Cd", "Cd", "Te", "Te", "Te", "Cd", "Cd", "Cd", "Te", "Te", "Te", "Cd", "Cd", "Cd", "Cd", "Cd", "Cd", "Te", "Te", "Te", "Te", "Te", "Cd", "Cd", "Te", "Te", "Pt", "Pt", "Pt", "Pt", "Pt", "Pt", "Pt", "Pt", "Pt", "Pt", "Pt", "Pt", "V", "V", "V", "V", "Pt", "Pt", "Pt", "Pt", "Pt", "Pt", "Pt", "Pt", "V", "V", "V", "V", "Pt", "Pt", "Pt", "Pt", "Pt", "Pt", "Pt", "Pt", "Pt", "Pt", "Pt", "Pt", "V", "V", "V", "V", "Pt", "Pt", "Pt", "Pt", "Pt", "Pt", "Pt", "Pt", "Pt", "Pt", "Pt", "Pt", "V", "V", "V", "V", "Pt", "Pt", "Pt", "Pt"], "cartesian_positions_angstrom": [[-4.643, 12.381, -18.792], [-0.01, 4.186, -18.733], [-2.335, 10.716, -18.734], [-6.952, 9.127, -18.726], [-2.373, 5.813, -18.731], [2.257, 7.415, -18.714], [-4.668, 7.478, -18.725], [0.012, 9.14, -18.69], [-2.283, 8.233, -17.473], [-0.024, 1.71, -17.532], [2.319, 4.963, -17.506], [-2.324, 3.328, -17.464], [-4.638, 9.949, -17.436], [-7.003, 6.591, -17.418], [-0.086, 6.658, -17.451], [-4.719, 5.056, -17.424], [-4.672, 12.4, -16.134], [-6.819, 8.888, -16.078], [0.024, 4.126, -16.047], [-4.308, 7.601, -16.023], [-2.365, 10.887, -16.005], [-2.364, 5.603, -16.015], [2.232, 7.461, -16.014], [-0.201, 9.052, -15.972], [2.413, 4.945, -14.845], [0.131, 1.614, -14.712], [-4.837, 5.272, -14.581], [-2.316, 3.242, -14.575], [-0.186, 6.571, -14.545], [-2.441, 8.676, -14.403], [-3.406, 12.05, -13.781], [-6.452, 7.995, -13.573], [0.044, 5.229, -11.761], [-4.704, 4.836, -11.669], [2.244, 3.434, -11.64], [-2.304, 9.652, -11.481], [-4.559, 11.382, -11.328], [-2.208, 3.607, -11.423], [-4.742, 6.517, -9.354], [-2.25, 1.691, -9.331], [-6.934, 8.306, -9.285], [0.087, 6.563, -9.283], [-2.332, 8.044, -9.204], [-9.183, 6.646, -9.182], [-4.656, 4.918, -6.984], [-4.62, 11.489, -6.926], [0.023, 4.932, -6.961], [-2.322, 9.822, -6.976], [-6.938, 9.857, -6.929], [-2.315, 3.293, -6.969], [-2.32, 8.201, -4.639], [-6.959, 8.201, -4.639], [-2.32, 1.64, -4.639], [-4.639, 6.561, -4.639], [-9.278, 6.561, -4.639], [0.0, 6.561, -4.639], [-4.639, 4.92, -2.32], [-4.639, 11.481, -2.32], [0.0, 4.92, -2.32], [-2.32, 9.841, -2.32], [-6.959, 9.841, -2.32], [-2.32, 3.28, -2.32], [-2.32, 8.201, 0.0], [-6.959, 8.201, 0.0], [-2.32, 1.64, 0.0], [-4.639, 6.561, 0.0], [-9.278, 6.561, 0.0], [0.0, 6.561, 0.0], [-4.639, 4.92, 2.32], [-4.639, 11.481, 2.32], [0.0, 4.92, 2.32], [-2.32, 9.841, 2.32], [-6.959, 9.841, 2.32], [-2.32, 3.28, 2.32], [-2.32, 8.201, 4.639], [-6.959, 8.201, 4.639], [-2.32, 1.64, 4.639], [-4.639, 6.561, 4.639], [-9.278, 6.561, 4.639], [0.0, 6.561, 4.639], [-4.582, 4.924, 6.959], [-4.696, 11.414, 6.919], [0.0, 4.958, 6.983], [-2.311, 9.901, 6.934], [-7.013, 9.788, 7.024], [-2.269, 3.242, 6.964], [0.042, 7.1, 8.808], [-4.574, 6.695, 9.163], [4.468, 6.483, 9.217], [-7.049, 8.036, 9.283], [-2.227, 1.813, 9.341], [-2.349, 8.453, 9.359], [-5.145, 11.486, 11.936], [-4.389, 5.897, 12.032], [-2.404, 9.661, 12.096], [-7.003, 8.089, 12.143], [-0.296, 3.443, 12.229], [0.332, 7.876, 12.32], [-4.663, 3.707, 13.546], [-6.661, 5.672, 13.506], [2.085, 3.976, 13.542], [-4.734, 9.224, 13.542], [0.045, 0.331, 13.603], [-2.729, 7.196, 13.624], [-2.186, 2.251, 13.674], [-0.181, 5.683, 13.686], [-7.002, 8.044, 14.966], [-2.37, 9.677, 14.971], [2.293, 6.387, 14.986], [-2.425, 4.766, 14.993], [-0.049, 3.194, 14.993], [-0.015, 8.043, 15.039], [-4.701, 6.401, 15.046], [-4.722, 11.33, 15.017], [-7.058, 5.562, 16.241], [-4.699, 8.831, 16.256], [-4.705, 3.958, 16.268], [2.275, 3.951, 16.253], [-0.038, 0.711, 16.282], [-2.349, 7.24, 16.306], [-2.385, 2.288, 16.316], [-0.076, 5.584, 16.317], [-2.375, 9.682, 17.566], [-2.385, 4.759, 17.561], [2.266, 6.406, 17.548], [-7.028, 8.05, 17.555], [-4.724, 6.41, 17.61], [-0.067, 8.063, 17.659], [-0.059, 3.134, 17.63], [-4.702, 11.324, 17.597], [-7.034, 5.589, 18.955], [-2.389, 7.226, 18.984], [-2.386, 2.32, 18.976], [2.27, 3.94, 18.936], [-4.71, 3.965, 18.962], [-0.065, 5.578, 18.975], [-0.069, 0.666, 18.958], [-4.694, 8.865, 18.956], [-4.699, 11.323, 20.292], [-4.695, 6.404, 20.3], [-0.069, 8.05, 20.309], [-0.052, 3.125, 20.286], [-7.029, 8.045, 20.284], [-2.393, 9.692, 20.298], [-2.391, 4.778, 20.309], [2.253, 6.412, 20.283], [-0.077, 0.651, 21.623], [-4.71, 8.853, 21.621], [-4.711, 3.949, 21.631], [-0.052, 5.6, 21.636], [-7.027, 5.59, 21.626], [-2.378, 7.238, 21.651], [-2.39, 2.323, 21.632], [2.273, 3.954, 21.591], [2.243, 6.422, 22.959], [-7.03, 8.05, 23.01], [-2.395, 9.704, 23.028], [-2.397, 4.763, 23.005], [-0.063, 3.126, 22.924], [-4.684, 11.321, 22.998], [-4.691, 6.399, 22.991], [-0.043, 8.034, 22.998]]}}], "notes_on_the_results": {"notes": ["at electron barriers under 0.12 eV the Fermi level is inside r²SCAN's own conduction band, whose electrons may hold the barrier up", "the search could add or remove atoms at the chemical potentials given, as if from a reservoir, and the interface energy includes what that gained; had the two crystals been their only source, with pure elements left over, the same cells would give 1.15 J/m², or less if those elements reacted in turn", "the calculated gap is 0.2 to 0.4 eV narrower than the measured one"]}, "run_times": ["structure search with the learned potential PET-MAD, 3 runs (149 to 162 atoms): 986 to 1,342 s each on 16 vCPUs (AMD EPYC).", "r²SCAN relaxation in our DFT code, 3 runs (149 to 162 atoms): 327 to 479 s each on 16 vCPUs (AMD EPYC).", "r²SCAN single point in our DFT code (160 atoms): 684 s on 60 vCPUs (Intel Xeon).", "r²SCAN single point in our DFT code, 2 runs (149 to 162 atoms): 171 to 226 s each on 60 vCPUs (Intel Xeon)."]}